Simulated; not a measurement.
{"formula": "Ba3NiSb2O9", "space_group": "P6_3/mmc", "property": "surface energy and band edges", "of": {"face": "(1 0 -1 0)", "termination": "half a plane of Ba2Ni2, with O at 0.19 Å beneath it as cut"}, "method": {"name": "r²SCAN+U (U = 2.4 eV on Ni) on a slab, with HSE06 for the band edges that are marked so", "program": "dft", "known_error": "Magnets with a gap are untested, and on ten faces of other crystals ionisation energies were on average 0.8 eV too low in r²SCAN and 0.4 eV off in HSE06, and up to 1.7 and 1.1 too low. No slab in those tests had a U."}, "notes": ["The slab was started in the crystal's magnetic order, and no other was tried at the face.", "The band edges are the crystal's own, and leave out the face's states in the gap.", "The moments are sizes, for each element's outermost atoms, however deep those lie. Each is within a sphere whose radius is about 0.4 of its atom's shortest bond, so a change in that bond at the face changes the value by that alone.", "The cut leaves half of one plane on each side, and a face that ends in a whole plane can have very different values.", "The cut breaks 23.7 Ba–O (2.93 to 3.00 Å) and 7.1 Ni–O (2.10 Å) bonds per nm², for the two new faces together.", "With a U, the d or f electrons at a face may have several states, and no other was sought.", "The slab is bare and stoichiometric. A learned potential (PET-OMat) chose its cut and starting positions, from which r²SCAN+U relaxed it, with its middle held. A reconstruction may have been missed.", "The values leave out spin–orbit coupling.", "The remaining notes are on the crystal's structure and ground state.", "In our tests on oxides of divalent Mn or Ni, the gap in r²SCAN with a U was mostly too narrow, by up to 1.8 eV.", "r²SCAN+U can choose the wrong magnetic order, or give one to a crystal that really has none."], "caution": "The crystal's structure or ground state is in some doubt; see the notes after the results.", "structure": {"cell": {"a": 5.85, "c": 14.449}, "sites": [["Ba", "2b", 0, 0, 0.25], ["Ba", "4f", "1/3", "2/3", 0.0876], ["Ni", "2a", 0, 0, 0], ["Sb", "4f", "1/3", "2/3", 0.6513], ["O", "6h", 0.5183, 0.0366, 0.25], ["O", "12k", 0.1689, 0.3378, 0.5838]], "relaxed_in": "r²SCAN+U (U = 2.4 eV on Ni)", "starting_structure": "a calculated one from the Materials Project", "slab": {"atoms": 180, "thickness_A": 30.4, "surface_cell": {"a": 5.85, "b": 14.45, "gamma": 90.0}}}, "values": {"surface_energy_J_per_m2": 0.94, "ionisation_energy_eV": 5.08, "electron_affinity_eV": 1.59, "ionisation_energy_hse06_eV": 5.68, "electron_affinity_hse06_eV": 1.31, "gap_at_face_eV": 2.7, "filled_surface_states_above_valence_top_eV": 0.29, "empty_surface_states_below_conduction_bottom_eV": 0.5, "tensile_surface_stress_averaged_over_directions_N_per_m": -0.5, "outer_atoms_move_out_from_slab_middle_A": {"Ni": -0.56, "Ba": -0.07}, "moment_within_spheres_of_topmost_atoms_μB": {"Ni": 1.52}, "their_moment_within_spheres_in_the_crystal_μB": {"Ni": 1.73}}, "ground_state": {"method": "r²SCAN+U", "program": "dft", "energy_above_hull_meV_per_atom": 0, "magnetic_order": "antiferromagnetic"}, "notes_on_the_results": {"notes": ["The remaining notes are on the crystal's structure and ground state.", "A non-collinear magnetic order, of which none was calculated, is likely to be lower."]}, "run_times": {"this_property": ["The learned potential PET-OMat, first guess at the structure, which DFT may not use (60 atoms): 17 s on 4 vCPUs (AMD EPYC).", "The learned potential PET-OMat, screening and relaxations of candidate slabs, 5 runs: from 12 s (at most 96 atoms) to 20 min (at most 200 atoms, 8 faces) on 16 vCPUs (AMD EPYC), summing to 33 min.", "r²SCAN+U single point, 15 runs (spin-polarised): from 27 s (60 atoms, 16 k-points) to 25 min (300 atoms, 4 k-points, cell with vacuum) on 16 vCPUs (AMD EPYC), summing to 1.7 h.", "r²SCAN+U single point, 2 runs (300 atoms, 20 k-points, spin-polarised, cell with vacuum): 60 to 84 min each on 32 vCPUs (Intel Xeon).", "r²SCAN+U relaxation in a fixed cell, 5 runs (spin-polarised, cell with vacuum): from 1.7 min (60 atoms, 6 k-points, 8 steps) to 11 min (180 atoms, 6 k-points, 7 steps) on 16 vCPUs (AMD EPYC), summing to 34 min.", "r²SCAN+U relaxation in a fixed cell (300 atoms, 4 k-points, spin-polarised, cell with vacuum, 11 steps): 30 min on 32 vCPUs (AMD EPYC).", "r²SCAN+U single point with band energies (300 atoms, 4 k-points, bands at 14 k-points, spin-polarised, cell with vacuum): 30 min on 32 vCPUs (AMD EPYC).", "r²SCAN+U single point with band energies, 4 runs (8 k-points, spin-polarised): from 13 s (60 atoms, bands at 1 k-point) to 22 min (180 atoms, bands at 18 k-points, cell with vacuum) on 16 vCPUs (AMD EPYC), summing to 32 min.", "HSE06 single point with band energies (60 atoms, 6 k-points, bands at 5 k-points, spin-polarised): 76 s on 32 vCPUs (AMD EPYC).", "HSE06 single point, out of memory (180 atoms, 2 k-points, spin-polarised, cell with vacuum): 22 s on 16 vCPUs (AMD EPYC).", "HSE06 single point, 2 runs (spin-polarised, cell with vacuum): 4.2 min (60 atoms, 6 k-points) and 11 min (120 atoms, 3 k-points) on 16 vCPUs (AMD EPYC).", "Together these used 168 vCPU-hours.", "These runs were for 4 cuts of its faces together."]}}